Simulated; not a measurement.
{"formula": "Ga3AlP4", "space_group": "P-43m", "property": "lattice thermal conductivity", "of": {"temperature_K": 300}, "method": {"name": "the phonons' Boltzmann equation with three-phonon, four-phonon and isotope scattering, and wave-like tunnelling between branches, on forces from r²SCAN", "program": "The DFT code, phono3py 4.13 and FourPhonon 1.3, with our own scripts for the force constants", "known_error": "In our test of r²SCAN near 300 K on 44 crystals that are bonded in three dimensions, it lay typically 13% above single crystals' measured values and 50% above polycrystals', and one in ten was off by a factor of 2."}, "notes": ["The conductivity is the ordered model's. Scattering by disorder is left out, so the disordered alloy's may be several times lower, above all where it mixes unlike masses.", "The conductivity is a mean over directions, for the perfect lattice as it is at 0 K, whether or not that survives to this temperature.", "The force constants were fitted to the forces in 78 randomly displaced supercells, with Born charges found by perturbation theory with r²SCAN.", "The strongest bonds set the cubic forces' share, which says little of a loosely held atom.", "The carriers' medians are weighted by the heat that each mode carries, and that of the free path needn't be the product of the other two. These medians follow whichever modes still carry the heat, so more scattering can raise them.", "Branches are counted from the lowest at each wavevector.", "The phonons' mesh has 1,331 wavevectors, and a listed mode's share of the heat is that of all its equivalent wavevectors together. The modes nearest Γ also stand for the longer waves that the mesh misses, so their shares, and those of the lowest frequencies, depend on the mesh.", "The grains' walls are taken to scatter every phonon.", "Wavevectors q are in the reciprocal axes of the conventional cell.", "The remaining notes are on the crystal's structure and ground state.", "The gap in r²SCAN is typically 20 to 30% too narrow, by our tests."], "structure": {"cell": {"a": 5.46}, "sites": [["Ga", "3c", 0, 0.5, 0.5], ["Al", "1a", 0, 0, 0], ["P", "4e", 0.25, 0.25, 0.25]], "relaxed_in": "r²SCAN", "starting_structure": "an ordered model of a disordered alloy, made by putting other elements into a structure from the Materials Project or the Crystallography Open Database and relaxing it with the learned potential PET-OMat"}, "values": {"conductivity_W_per_m_K": 59, "isotopically_pure_conductivity_W_per_m_K": 61, "conductivity_in_100_nm_grains_W_per_m_K": 13, "lattice_thermal_diffusivity_mm2_per_s": 34, "isochoric_heat_capacity_MJ_per_m3_K": 1.75, "heat_carriers": {"median_free_path_nm": 840, "median_speed_km_per_s": 3.4, "median_lifetime_ps": 250, "percent_of_heat_capacity_that_carries_half_the_heat": 1.0}, "frequency_below_which_heat_is_carried_cm-1": {"50%": 62, "90%": 116}, "percent_of_heat_by_frequency_cm-1": {"0 to 40": 19, "40 to 60": 26, "60 to 80": 34, "80 to 100": 9, "100 to 120": 4, "120 to 140": 3, "140 to 160": 3, "over 160": 3}, "percent_of_heat_by_branch": {"1": 40, "2": 27, "3": 21, "4": 2, "5": 1, "6": 2, "7 to 24": 8}, "modes_that_carry_the_most_heat": [{"branch": 3, "at": "q = (1/11, 1/11, 0)", "equivalent_wavevectors": 12, "frequency_cm-1": 52, "speed_km_per_s": 6.4, "lifetime_ps": 310, "percent_of_heat": 7.7}, {"branch": 1, "at": "q = (1/11, 1/11, 0)", "equivalent_wavevectors": 12, "frequency_cm-1": 25, "speed_km_per_s": 3.1, "lifetime_ps": 850, "percent_of_heat": 5.2}, {"branch": 3, "at": "q = (1/11, 0, 0)", "equivalent_wavevectors": 6, "frequency_cm-1": 34, "speed_km_per_s": 6.1, "lifetime_ps": 310, "percent_of_heat": 4.2}, {"branch": 1, "at": "q = (3/11, 2/11, 1/11)", "equivalent_wavevectors": 48, "frequency_cm-1": 65, "speed_km_per_s": 2.8, "lifetime_ps": 300, "percent_of_heat": 4.1}, {"branch": 2, "at": "q = (2/11, 2/11, 1/11)", "equivalent_wavevectors": 24, "frequency_cm-1": 61, "speed_km_per_s": 3.7, "lifetime_ps": 320, "percent_of_heat": 3.8}, {"branch": 1, "at": "q = (2/11, 1/11, 0)", "equivalent_wavevectors": 24, "frequency_cm-1": 43, "speed_km_per_s": 3.7, "lifetime_ps": 280, "percent_of_heat": 3.8}, {"branch": 1, "at": "q = (1/11, 0, 0)", "equivalent_wavevectors": 6, "frequency_cm-1": 24, "speed_km_per_s": 4.2, "lifetime_ps": 550, "percent_of_heat": 3.4}, {"branch": 2, "at": "q = (1/11, 0, 0)", "equivalent_wavevectors": 6, "frequency_cm-1": 24, "speed_km_per_s": 4.2, "lifetime_ps": 550, "percent_of_heat": 3.4}], "heat_capacity_weighted_anharmonic_linewidth_percent_of_frequency": 0.56, "cubic_forces_at_classical_thermal_displacements_percent_of_harmonic": 15, "four_phonon_percent_of_heat_carrying_phonons_scattering": 8, "tunnelling_percent_of_conductivity": 0}, "ground_state": {"method": "r²SCAN", "program": "dft", "energy_above_hull_meV_per_atom": 3, "magnetic_order": "none"}, "notes_on_the_results": {"notes": ["The conductivity would be 10% higher without four-phonon scattering, and 1% lower in the relaxation-time approximation.", "Our own correction for the longest sound waves, which phono3py's mesh samples poorly, gives 11% of the conductivity.", "A separate calculation of its harmonic spectrum, by frozen waves, found no imaginary mode at its own wavevectors."]}, "run_times": {"this_property": ["Drawing of randomly displaced supercells: 1 s on 4 vCPUs (Intel Xeon).", "r²SCAN single point, 48 runs: from 5 s (40 atoms, 9 k-points) to 12 s (40 atoms, 18 k-points) on 16 vCPUs (AMD EPYC), summing to 6.5 min.", "r²SCAN single point, 34 runs: from 10 s (24 atoms, 9 k-points) to 20 s (32 atoms, 12 k-points) on 4 vCPUs, summing to 8.3 min.", "r²SCAN DFPT permittivity and Born charges with their ground state (8 atoms, 5×5×5 k-mesh, 5×5×5 k-mesh for the density and further k-points of its own for the field's response): 25 s on 4 vCPUs (AMD EPYC).", "phono3py and FourPhonon, phonon Boltzmann transport with three-phonon scattering and randomly sampled four-phonon processes, after a fit of force constants to given forces (8 atoms, 1,331 three-phonon q-points): 63 s on 16 vCPUs (AMD EPYC).", "Together these used 2.6 vCPU-hours."]}}